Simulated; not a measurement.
{"formula": "C8H5N4NaO4", "space_group": "P-1", "property": "orbital make-up of the electronic states", "method": {"name": "r²SCAN+rVV10, with Löwdin's projections of the states", "program": "our DFT code", "known_error": "In our tests on 61 crystals, our DFT code and VASP agreed within 0.05 eV on a centre and 1 point on a share nine times in ten, but another choice of orbitals often changes a share by 10 to 60% of itself, and typically moves a centre by 0.1 eV, or by 0.3 for an early metal's d and 0.7 for a metal's p."}, "notes": ["Our DFT code projects the states on free atoms' orbitals, made orthogonal by Löwdin's method, and our own script averages over energy, so counts and shares are approximate.", "A shell's centre is the mean energy of the middle 80% of its filled states, over all its element's atoms, and its marks are the means around their 10% and 90% points. Its count includes its share of the bonds, so a formally empty shell has one too.", "Energies are from the valence-band top, and states are counted down to −12 eV. A shell may have gaps between its marks, so its centre is a mean and needn't be a level. Weight in a distant band can pull a mark far out, and the centre too.", "The shares of the highest filled and the lowest empty state are means over any states that are degenerate with them. Those within 0.3 eV can differ, since a flatter band nearby can outweigh that state.", "The rest of the states lies in shells that aren't named, such as most elements' outer s, or in no orbital, as between the atoms. Most metals' empty p shells aren't projected on, so their neighbours' counts and shares take in part of that weight.", "The remaining notes are on the crystal's structure and ground state.", "The gap in r²SCAN+rVV10 is typically 20 to 30% too narrow, by our tests."], "caution": "Some of these results are doubtful; see the notes after them.", "structure": {"cell": {"a": 3.554, "b": 10.098, "c": 14.516, "alpha": 71.74, "beta": 96.14, "gamma": 88.71}, "sites": [["Na", "1a", 0, 0, 0], ["Na", "1b", 0, 0, 0.5], ["C", "2i", 0.0672, 0.273, 0.2834], ["C", "2i", -0.0442, 0.4638, 0.7737], ["C", "2i", 0.1323, 0.4042, 0.2196], ["C", "2i", 0.1358, 0.6412, 0.1329], ["C", "2i", 0.1075, 0.4224, 0.7021], ["C", "2i", 0.2844, 0.4224, 0.1283], ["C", "2i", 0.1929, 0.2808, 0.7129], ["C", "2i", 0.2019, 0.5213, 0.6161], ["O", "2i", 0.0825, 0.7672, 0.1076], ["O", "2i", 0.394, 0.3337, 0.0935], ["O", "2i", 0.5123, 0.1198, 0.5456], ["O", "2i", 0.5295, 0.0511, 0.0966], ["N", "2i", 0.0029, 0.1646, 0.3346], ["N", "2i", 0.2861, 0.5655, 0.0806], ["N", "2i", 0.2796, 0.1668, 0.7192], ["N", "2i", 0.2878, 0.6025, 0.5468], ["H", "2i", 0.3849, 0.6086, 0.014], ["H", "2i", 0.4871, 0.1398, 0.1078], ["H", "2i", 0.5005, 0.105, 0.6144], ["H", "2i", 0.5463, 0.2192, 0.5182], ["H", "2i", 0.5793, 0.9834, 0.1618]], "relaxed_in": "r²SCAN+rVV10", "starting_structure": "a calculated one from the Materials Cloud three-dimensional crystals database, as copied in the data set Massive Atomic Diversity"}, "values": {"filled_shells": {"C 2p": {"electrons_per_atom": 2.3, "centre_eV": -5.64, "lower_mark_eV": -10.4, "upper_mark_eV": -1.8}, "O 2p": {"electrons_per_atom": 4.8, "centre_eV": -4.01, "lower_mark_eV": -7.6, "upper_mark_eV": -1.5}, "N 2p": {"electrons_per_atom": 3.6, "centre_eV": -3.83, "lower_mark_eV": -8.5, "upper_mark_eV": -1.6}, "H 1s": {"electrons_per_atom": 0.4, "centre_eV": -7.34, "lower_mark_eV": -9.7, "upper_mark_eV": -4.8}}, "shares_within_0.3_eV_of_the_valence_band_top_percent": {"C 2p": 53, "N 2p": 39, "O 2p": 7, "the rest": 1}, "shares_within_0.3_eV_of_the_conduction_band_bottom_percent": {"C 2p": 60, "O 2p": 22, "N 2p": 15, "the rest": 2}, "shares_of_the_highest_filled_state_percent": {"C 2p": 56, "N 2p": 40, "O 2p": 3, "the rest": 1}, "shares_of_the_lowest_empty_state_percent": {"C 2p": 61, "O 2p": 23, "N 2p": 14, "the rest": 2}}, "ground_state": {"method": "r²SCAN+rVV10", "program": "our DFT code", "energy_above_hull_meV_per_atom": 246, "magnetic_order": "none"}, "notes_on_the_results": {"notes": ["What a shell has below the lowest energy that is counted, as in the 2s bands of N, O and F, is left out, so its count can be short. That limit may run through a band here, so the marks and centres of C 2p may depend on it.", "The remaining notes are on the crystal's structure and ground state.", "The crystal's relaxation moved far from the starting structure."]}, "run_times": {"this_property": ["Our DFT code, r²SCAN+rVV10 single point with density of states (44 atoms, 63 k-points, 384-point k-mesh for the density of states): 69 s on 16 vCPUs (AMD EPYC)."]}}